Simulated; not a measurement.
{"formula": "C10H12N2O11S2U", "space_group": "P-1", "property": "orbital make-up of the electronic states", "method": {"name": "r²SCAN+rVV10, with Löwdin's projections of the states", "program": "our DFT code", "known_error": "In our tests on 61 crystals, our DFT code and VASP agreed within 0.05 eV on a centre and 1 point on a share nine times in ten, but another choice of orbitals often changes a share by 10 to 60% of itself, and typically moves a centre by 0.1 eV, or by 0.3 for an early metal's d and 0.7 for a metal's p."}, "notes": ["Our DFT code projects the states on free atoms' orbitals, made orthogonal by Löwdin's method, and our own script averages over energy, so counts and shares are approximate.", "A shell's centre is the mean energy of the middle 80% of its filled states, over all its element's atoms, and its marks are the means around their 10% and 90% points. Its count includes its share of the bonds, so a formally empty shell has one too.", "Energies are from the valence-band top, and states are counted down to −12 eV. A shell may have gaps between its marks, so its centre is a mean and needn't be a level. Weight in a distant band can pull a mark far out, and the centre too.", "In reality the 5f states of U are much changed by spin–orbit coupling and by correlation, which are left out, so their figures are only a rough guide.", "The shares of the highest filled and the lowest empty state are means over any states that are degenerate with them. Those within 0.3 eV can differ, since a flatter band nearby can outweigh that state.", "The rest of the states lies in shells that aren't named, such as most elements' outer s, or in no orbital, as between the atoms. Most metals' empty p shells aren't projected on, so their neighbours' counts and shares take in part of that weight.", "The d shell of U is wide enough to take in part of the neighbours' states, so its weight in the filled states can be too high.", "The remaining notes are on the crystal's structure and ground state.", "The gap in r²SCAN+rVV10 is typically 20 to 30% too narrow, by our tests.", "With spin–orbit coupling a gap in r²SCAN+rVV10 is usually too narrow, so it needn't be nearer the real one than the gap without."], "caution": "Some of these results are doubtful; see the notes after them.", "structure": {"cell": {"a": 6.93, "b": 7.541, "c": 15.882, "alpha": 78.73, "beta": 80.27, "gamma": 80.47}, "sites": [["N", "2i", 0.0329, 0.2194, 0.4827], ["N", "2i", 0.2155, 0.5615, 0.1058], ["H", "2i", 0.0071, 0.1292, 0.3011], ["H", "2i", 0.049, 0.5385, 0.8813], ["H", "2i", 0.0694, 0.1762, 0.4206], ["H", "2i", 0.1518, 0.4725, 0.7305], ["H", "2i", 0.2321, 0.1462, 0.2991], ["H", "2i", 0.248, 0.2344, 0.6529], ["H", "2i", 0.2489, 0.5333, 0.0441], ["H", "2i", 0.2605, 0.7117, 0.5353], ["H", "2i", 0.3234, 0.1521, 0.5037], ["H", "2i", 0.3607, 0.617, 0.3888], ["H", "2i", 0.3988, 0.7452, 0.2432], ["H", "2i", 0.4785, 0.6658, 0.0948], ["U", "2i", 0.3293, 0.8863, 0.8646], ["C", "2i", 0.0115, 0.439, 0.7664], ["C", "2i", 0.0421, 0.5215, 0.1511], ["C", "2i", 0.0635, 0.6853, 0.3566], ["C", "2i", 0.117, 0.6412, 0.2686], ["C", "2i", 0.1322, 0.2528, 0.6128], ["C", "2i", 0.1563, 0.719, 0.4905], ["C", "2i", 0.1765, 0.2046, 0.5316], ["C", "2i", 0.209, 0.6699, 0.4099], ["C", "2i", 0.2961, 0.6808, 0.2192], ["C", "2i", 0.3425, 0.6398, 0.1368], ["O", "2i", 0.0157, 0.0632, 0.1076], ["O", "2i", 0.1167, 0.0985, 0.3354], ["O", "2i", 0.1696, 0.2968, 0.0007], ["O", "2i", 0.2149, 0.816, 0.7406], ["O", "2i", 0.2811, 0.9734, 1.0001], ["O", "2i", 0.329, 0.1149, 0.8083], ["O", "2i", 0.3297, 0.6568, 0.9221], ["O", "2i", 0.3431, 0.1112, 0.1151], ["O", "2i", 0.4133, 0.5788, 0.6666], ["O", "2i", 0.4448, 0.8959, 0.6081], ["O", "2i", 0.4464, 0.2393, 0.2523], ["S", "2i", 0.2011, 0.1181, 0.0537], ["S", "2i", 0.4097, 0.7604, 0.6856]], "relaxed_in": "r²SCAN+rVV10", "starting_structure": "a measured one from the Crystallography Open Database"}, "values": {"filled_shells": {"N 2p": {"electrons_per_atom": 3.5, "centre_eV": -6.31, "lower_mark_eV": -10.8, "upper_mark_eV": -2.0}, "H 1s": {"electrons_per_atom": 0.6, "centre_eV": -6.03, "lower_mark_eV": -9.8, "upper_mark_eV": -3.2}, "U 6d": {"electrons_per_atom": 1.7, "centre_eV": -3.75, "lower_mark_eV": -7.3, "upper_mark_eV": -2.0}, "U 5f": {"electrons_per_atom": 2.6, "centre_eV": -1.81, "lower_mark_eV": -4.3, "upper_mark_eV": -0.5}, "C 2p": {"electrons_per_atom": 2.8, "centre_eV": -4.76, "lower_mark_eV": -9.9, "upper_mark_eV": -1.0}, "O 2p": {"electrons_per_atom": 4.8, "centre_eV": -2.7, "lower_mark_eV": -6.6, "upper_mark_eV": -0.4}, "S 3p": {"electrons_per_atom": 1.2, "centre_eV": -5.95, "lower_mark_eV": -6.8, "upper_mark_eV": -3.4}}, "shares_within_0.3_eV_of_the_valence_band_top_percent": {"O 2p": 92, "C 2p": 3, "U 5f": 3, "the rest": 2}, "shares_within_0.3_eV_of_the_conduction_band_bottom_percent": {"U 5f": 94, "O 2p": 4, "U 6d": 1, "the rest": 1}, "shares_of_the_highest_filled_state_percent": {"O 2p": 94, "U 5f": 3, "C 2p": 1, "the rest": 2}, "shares_of_the_lowest_empty_state_percent": {"U 5f": 97, "O 2p": 2}}, "ground_state": {"method": "r²SCAN+rVV10", "program": "our DFT code", "energy_above_hull_meV_per_atom": 155, "magnetic_order": "none"}, "notes_on_the_results": {"notes": ["What a shell has below the lowest energy that is counted, as in the 2s bands of N, O and F, is left out, so its count can be short. That limit may run through a band here, so the marks and centres of N 2p may depend on it.", "The remaining notes are on the crystal's structure and ground state.", "The ground state's band edges weren't searched for again with spin–orbit coupling, so its gap with that may be too wide."]}, "run_times": {"this_property": ["Our DFT code, r²SCAN+rVV10 single point with density of states (76 atoms, 48 k-points, 256-point k-mesh for the density of states): 4.7 min on 16 vCPUs (AMD EPYC)."]}}